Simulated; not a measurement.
{"defect": "W in place of Ga", "passivant": "F", "place": "6.7 Å into the amorphous InGaZnO₄ from interface 1, amorphous InGaZnO₄ under amorphous Al₂O₃", "stack": "amorphous Al₂O₃ on amorphous InGaZnO₄", "series": ["F beside W on the Ga site of amorphous InGaZnO₄ in a stack of amorphous Al₂O₃ on amorphous InGaZnO₄, by its depth at interface 1, amorphous InGaZnO₄ under amorphous Al₂O₃"], "model": "The clean cell has 270 atoms and is 11.0 × 11.0 Å in the plane. It repeats 14 Å of amorphous InGaZnO₄ and 11 Å of amorphous Al₂O₃, with no vacuum. The periodic stack has 14 Å of amorphous InGaZnO₄ and 11 Å of amorphous Al₂O₃, with two abrupt interfaces and no hydrogen. Both glasses were melted and quenched together, with walls to keep their cations from mixing, on the learned potential NEP89, and then annealed on the learned potential PET-MAD, while a restraint kept the layers from polarising along the normal. This one was chosen from 8 that r²SCAN relaxed, by their energies, gaps, built-in fields and odd coordinations. r²SCAN aged it by keeping whichever of 630 local disturbances lowered it, and relaxed its atoms and its period at a fixed area. The disorder of so small a cell leaves a built-in field of about 0.4 V/nm in the amorphous InGaZnO₄, in r²SCAN. It is one model of many possible local structures.", "method": "Plane-wave PAW DFT in our DFT code, with waves that fade out about a cutoff of 510 eV and end at 561, the one k-point (¼, ¼, ¼) and 0.01 eV of Gaussian smearing. The meta-GGA r²SCAN and the screened hybrid HSE06 each relaxed all the atoms, at a fixed lattice. The learned potential PET-MAD, which knows no charge, relaxed 44 starts of the bare defect and 80 with the passivant, and proposed their forms. Rough neutral single points, and then the relaxed states' orbitals, suggested which charges could be stable with the Fermi level between about 0.0 and 2.9 eV on HSE06's scale below. No charge past ±4 was tried, nor past ±2 in a cell that differs from the clean one only by an O atom or an added H. r²SCAN relaxed the likeliest forms, and any that were built by rule, with the charge +3, +2, +1 or 0 when bare and +4, +3, +2, +1 or 0 with the passivant. In each charge that the bare defect or the passivated one held, it also relaxed any new form among the lowest two that another learned potential found from those forms and 32 or more distortions. For the bare and the passivated defect that search had two rounds, whose starts and forms are counted together, repeats included. The second had more and other distortions, and handed up to twice as many forms to r²SCAN. HSE06 relaxed the lowest of them, and further starts. Each charge's lowest state was then solved again with a free spin and a search for lower electronic states. A charge counts only if it stays at the defect, and its periodic images are removed by this study's own solution of Komsa and Pasquarello's model for layered dielectrics. The single points are only of the charges that HSE06 holds. So small a cell can't show a shallow level. A layer's band edges are calculated apart, in the same functional on a k-mesh, and lined up by the potential at its inner atoms. They are the bulk material's, and lack a thin layer's confinement, though a monolayer's are those of the lone sheet. A crystal's have r²SCAN's shift from spin–orbit coupling, which nothing else has, and a glass's lie in the tails of its bands. No energy has vibrations or temperature.", "known_errors": "Against 10 measured activation energies of H₂'s reaction with dangling bonds and of the H's loss, with zero-point terms, HSE06 was 0.35 eV off on average (16% of their size). That missed our marks, but beat predicting no change between like cases. The others' mean misses were: HISS 0.36 eV (17%), r²SCAN 0.39 eV (18%). At the Si and Ge of a channel, its barriers counted from H₂ in the gas were on average 0.33 eV too low (21%), and its energies to free an H atom 0.48 eV too high (18%). Some of the measured barriers count from H₂ dissolved in the oxide, which could move that first error by 0.1 eV (6%) either way. Those are all in Si, SiGe, SiC or SiO₂, and no other material's, passivant's or step's energy was checked. r²SCAN's anharmonic X–H stretches were on average 2.6% from 12 measured ones, some of them on free surfaces. That failed our check, as it did no better between like cases than predicting no change. Against 10 measured levels of dangling bonds at Si and SiC under SiO₂, HSE06 was 0.58 eV off on average (28% of the gap). That failed our check, as it did no better between like cases than predicting no change. On Si its +1/0 levels were on average 0.31 eV too low (28%), and its 0/−1 levels 0.13 eV too high (12%). On SiC those of a C adatom over a second-layer C, which may not be the measured centre, were 2.01 eV too high (62%). Against 46 measured levels of main-group defects in bulk crystals, placed in the middle of such stacks' channels, HSE06 gave a value for 43, and was 0.13 eV off on average (7% of the gap). That missed our marks, but beat predicting no change between like cases. Against 24 measured levels of transition metals placed likewise, HSE06 was 0.18 eV off on average (13% of the gap). That passed our check. Against 9 measured levels in insulators, which are less surely assigned, HSE06 gave a value for 7, and was 0.54 eV off on average (8% of the insulator's calculated gap), mostly too low. That missed our marks, but beat predicting no change between like cases. Against 36 measured valence offsets at insulators, HSE06 was 0.73 eV off on average (36% of their size), mostly too low. That missed our marks, but beat predicting no change between like cases. HSE06's isotropic hyperfine couplings were a median of 22% from 9 measured ones. That missed our marks, but beat predicting no change between like cases. This stack's HSE06 barrier for holes from amorphous InGaZnO₄ into amorphous Al₂O₃, as a mean over its interfaces, is 1.21 eV (127%) under one laboratory's measurement, and has the opposite sign, so which side's band edge is the higher is probably wrong here. A 4×4 k-mesh moved r²SCAN's formation energies of seven defects by up to 0.03 eV (about 1%) in a stack on Si that is 12 Å wide, and a Si vacancy's by 0.18 eV (about 5%) in one of 11 Å. The search for forms had one round unless the method says two, and it can miss a lower one, above all in a glass. After one round, a harder search put some charge over 0.1 eV lower in r²SCAN in 18 of 70 random defects, by 0.55 eV on average (19% of those formation energies) and up to 1.3. After two, a third round did so in 8 of 50 others, by 0.47 eV on average (23% of those formation energies) and up to 1.0. A state with fewer than two unpaired electrons had our DFT code's light search for lower electronic states, and its standard one lowered none of 180 such states. In 139 defects, VASP's r²SCAN levels on the same structures differed by 0.02 eV on average (0.8% of the first layer's HSE06 gap). In 73 cases drawn at random, a wider search from another seed found a passivated form over 0.1 eV lower in r²SCAN for 21, by up to 3.44 eV (74% of its binding energy). In 69 cases, VASP's r²SCAN binding energy on the same structures differed by 0.03 eV on average (0.5%).", "notes": ["The lone interstitial: In HSE06's charge −1 it brings the new bonds Ga6–O258, In21–O75, In23–O237, In30–O237, In33–F271, In36–F271, Zn41–O237, Zn54–O75, Zn56–O224, Zn56–F271 and O82–Al176. Charge +1 is lower in part of the gap, with holes in a new bond between two of the stack's anions beside the F. At the valence edge only the ion is used, since such a glass can trap holes in that way by itself. In HSE06's charge −1 the stack has rebonded well beyond the defect, and an atom over 5 Å away has moved by over 1 Å. Its energy and levels include that rearrangement.", "In HSE06 the valence band of amorphous Al₂O₃ reaches into the gap of amorphous InGaZnO₄, to 0.46 eV, so a level or a Fermi level under that lies in that band.", "Bare: In HSE06's charge +3 the stack has rebonded well beyond the defect, and an atom over 5 Å away has moved by over 1 Å. Its energy and levels include that rearrangement.", "Bare: None of the other charges that were tried gave HSE06 a deep level in that range. This cell can't show a shallow level.", "With the passivant: In HSE06 these atoms have left their sites in the clean stack, by up to 2.7 Å: in charge +2, Ga2, Ga7, Zn41, O72 and O102. The energies and levels of such a charge include that rearrangement.", "With the passivant: In HSE06's charge +2 the stack has rebonded well beyond the defect, and an atom over 5 Å away has moved by over 1 Å. Its energy and levels include that rearrangement.", "With the passivant: None of the other charges that were tried gave HSE06 a deep level in that range. This cell can't show a shallow level."], "conventions": "Edges, levels and orbitals count from each functional's own valence edge of amorphous InGaZnO₄, where that layer comes nearest to the bare defect, though a lone interstitial inside that layer counts from the edge at its own place. A built-in field makes that edge vary with depth, which moves any energy that changes the charge. A binding energy is what it takes to remove the passivant, and a reaction energy is negative where passivation gives energy off. An energy at an edge or at mid-gap has the Fermi level there in amorphous InGaZnO₄, and each defect in its lowest held charge. Atoms keep their numbers in the clean stack, added ones follow those, and z runs across the layers. Each near atom is at its periodic image nearest the defect, so a bond may cross the cell's edge. An IAO charge is an atom's charge in our DFT code's intrinsic atomic orbitals.", "band_edges_eV": {"HSE06": {"amorphous InGaZnO₄": {"valence": 0.0, "conduction": 2.62}, "amorphous Al₂O₃": {"valence": 0.46, "conduction": 5.89}}, "HISS": {"amorphous InGaZnO₄": {"valence": 0.0, "conduction": 3.55}, "amorphous Al₂O₃": {"valence": 0.39, "conduction": 6.9}}, "TASK": {"amorphous InGaZnO₄": {"valence": 0.0, "conduction": 2.47}, "amorphous Al₂O₃": {"valence": 0.37, "conduction": 6.48}}, "r²SCAN": {"amorphous InGaZnO₄": {"valence": 0.0, "conduction": 1.51}, "amorphous Al₂O₃": {"valence": 0.43, "conduction": 4.8}}}, "binding_energy_eV": {"against a free F atom": {"at mid-gap": {"r²SCAN": 3.44}, "at the conduction edge": {"HSE06": 3.92, "HISS": 4.3, "r²SCAN": 4.2}}}, "effect on the gap of amorphous InGaZnO₄": {"bare, it has the charge +3 across the gap, as a fixed charge or an ionised donor; with the passivant, it has the charge +2 across the gap, as a fixed charge or an ionised donor": ["HSE06", "HISS", "r²SCAN"]}, "charge_transition_levels_eV": {"bare": "No deep level was found.", "passivated": "No deep level was found."}, "agreement_of_the_functionals": {"spread_of_the_binding_energy_at_mid-gap": "0.92 eV, or 35% of HSE06's binding energy", "all_give_the_reaction_with_the_elements_one_sign": true, "all_give_one_effect_on_the_gap": true}, "bare_at_mid-gap_in_HSE06": [{"charge": "+3", "net_spin_moment_mu_B": 0, "atoms": [{"atom": "W271", "bonds_angstrom": {"O81": 1.731, "O72": 1.866, "O248": 1.882, "O68": 1.912, "O91": 2.078, "O265": 2.344}, "iao_charge": 2.0}, {"atom": "Ga10", "bonds_angstrom": {"O129": 1.814, "O132": 1.842, "O74": 1.931, "O104": 1.967}, "bond_angles_degrees": [91.6, 96.0, 100.8, 110.7, 122.4, 123.6], "iao_charge": 1.01, "iao_charge_in_the_clean_stack": 0.95}, {"atom": "O81", "bonds_angstrom": {"W271": 1.731}, "iao_charge": -0.62, "iao_charge_in_the_clean_stack": -0.98}, {"atom": "O263", "bonds_angstrom": {"Zn60": 1.974, "In24": 1.975, "In29": 2.123}, "bond_angles_degrees": [99.7, 111.4, 120.5], "iao_charge": -0.94, "iao_charge_in_the_clean_stack": -0.92}, {"atom": "Ga13", "bonds_angstrom": {"O245": 1.909, "O95": 1.912, "O75": 1.928, "O258": 1.963, "O85": 2.036}, "iao_charge": 1.05, "iao_charge_in_the_clean_stack": 1.02}, {"atom": "O129", "bonds_angstrom": {"Ga10": 1.814, "Zn53": 1.841, "Zn60": 1.927}, "bond_angles_degrees": [103.7, 108.9, 128.3], "iao_charge": -1.11, "iao_charge_in_the_clean_stack": -1.01}, {"atom": "In22", "bonds_angstrom": {"O203": 2.054, "O77": 2.076, "O231": 2.082, "O131": 2.123, "O65": 2.317}, "iao_charge": 1.26, "iao_charge_in_the_clean_stack": 1.23}, {"atom": "O64", "bonds_angstrom": {"Ga17": 1.876, "In29": 2.186, "In36": 2.328, "In37": 2.336}, "bond_angles_degrees": [82.1, 83.5, 92.8, 112.7, 120.5, 146.5], "iao_charge": -0.82, "iao_charge_in_the_clean_stack": -0.81}], "new_bonds_angstrom": {"Ga10–O74": 1.93, "Ga13–O75": 1.93, "In24–O231": 2.44, "In36–O64": 2.33, "In37–O64": 2.34, "In39–O117": 2.24, "Zn41–O78": 2.09, "Zn42–O195": 2.13, "Zn50–O132": 2.04, "Zn56–O224": 2.29, "O68–W271": 1.91, "O81–W271": 1.73, "O91–W271": 2.08, "Al146–O213": 2.09, "Al165–O269": 2.12, "O248–W271": 1.88, "O265–W271": 2.34}, "broken_bonds_angstrom": {"Ga10–O81": 2.42, "Ga10–O263": 3.4, "Ga13–O129": 3.72, "In22–O64": 3.21, "In24–O248": 3.99, "In35–O91": 3.76, "In38–O132": 2.55, "In39–O72": 3.48, "In40–O103": 3.13, "Zn41–O81": 3.23, "Zn41–O132": 3.32, "Zn50–O75": 3.27, "Zn50–O243": 3.8, "Zn53–O81": 2.46, "Zn60–O68": 3.59, "Al162–O269": 2.53}, "largest_move_of_a_host_atom_angstrom": {"within 5 Å": 1.46, "beyond": 1.22}, "localised_orbitals": [{"eV": 3.64, "spin": "both", "filling": 0.0, "share_on_the_near_atoms": 0.46, "largest_shares": {"W271": 0.24, "O72": 0.04}}, {"eV": 3.81, "spin": "both", "filling": 0.0, "share_on_the_near_atoms": 0.5, "largest_shares": {"W271": 0.28, "O72": 0.05, "O248": 0.05}}, {"eV": 4.19, "spin": "both", "filling": 0.0, "share_on_the_near_atoms": 0.59, "largest_shares": {"W271": 0.31, "O81": 0.09, "O72": 0.05}}], "included_correction_for_periodic_images_eV": 0.26}], "passivated_in_HSE06": [{"charge": "+2", "net_spin_moment_mu_B": 0, "atoms": [{"atom": "W271", "bonds_angstrom": {"O248": 1.753, "O81": 1.809, "O91": 1.814, "F272": 2.018, "O68": 2.126, "O265": 2.133}, "iao_charge": 1.98}, {"atom": "F272", "bonds_angstrom": {"W271": 2.018}, "iao_charge": -0.51}, {"atom": "Ga2", "bonds_angstrom": {"O84": 1.819, "O90": 1.831, "O72": 1.899, "O241": 1.94}, "bond_angles_degrees": [88.0, 101.2, 101.6, 108.2, 114.4, 133.9], "iao_charge": 1.08, "iao_charge_in_the_clean_stack": 1.06}, {"atom": "O102", "bonds_angstrom": {"Ga7": 1.94, "Zn53": 2.022, "Zn41": 2.03, "In39": 2.286}, "bond_angles_degrees": [90.8, 99.8, 100.0, 117.6, 122.0, 125.3], "iao_charge": -1.02, "iao_charge_in_the_clean_stack": -0.78}, {"atom": "Ga7", "bonds_angstrom": {"O225": 1.857, "O119": 1.919, "O102": 1.94, "O83": 1.953, "O117": 2.008}, "iao_charge": 1.09}, {"atom": "O84", "bonds_angstrom": {"Ga14": 1.818, "Ga2": 1.819}, "bond_angles_degrees": [128.7], "iao_charge": -0.81, "iao_charge_in_the_clean_stack": -0.89}, {"atom": "Ga10", "bonds_angstrom": {"O132": 1.885, "O104": 1.904, "O129": 1.946, "O263": 1.95, "O74": 2.201}, "iao_charge": 0.97, "iao_charge_in_the_clean_stack": 0.95}, {"atom": "O81", "bonds_angstrom": {"W271": 1.809, "Zn41": 2.125}, "bond_angles_degrees": [110.5], "iao_charge": -0.81, "iao_charge_in_the_clean_stack": -0.98}], "new_bonds_angstrom": {"Ga2–O84": 1.82, "Ga3–O132": 1.97, "Ga7–O83": 1.95, "Ga7–O117": 2.01, "Ga8–O130": 2.19, "Ga10–O74": 2.2, "In24–O110": 2.2, "In24–O224": 2.09, "In37–O218": 2.48, "In38–O72": 2.09, "Zn41–O102": 2.03, "Zn42–O195": 2.04, "Zn53–O102": 2.02, "O68–W271": 2.13, "O81–W271": 1.81, "O91–W271": 1.81, "O248–W271": 1.75, "O265–W271": 2.13, "W271–F272": 2.02}, "broken_bonds_angstrom": {"Ga2–O102": 3.26, "Ga7–O84": 3.53, "Ga10–O81": 2.51, "In22–O65": 3.02, "In24–O91": 2.94, "In24–O248": 3.92, "In35–O91": 4.02, "In37–O100": 2.73, "In38–O224": 3.23, "Zn41–O132": 3.59, "Zn41–O248": 3.0, "Zn50–O195": 2.5, "Zn53–O81": 2.46, "Zn59–O84": 3.01, "Zn60–O263": 2.55}, "largest_move_of_a_host_atom_angstrom": {"within 5 Å": 2.73, "beyond": 1.49}, "localised_orbitals": [{"eV": 3.76, "spin": "both", "filling": 0.0, "share_on_the_near_atoms": 0.88, "largest_shares": {"W271": 0.51, "O248": 0.13}}, {"eV": 3.87, "spin": "both", "filling": 0.0, "share_on_the_near_atoms": 0.61, "largest_shares": {"W271": 0.33, "O81": 0.08, "O91": 0.06}}, {"eV": 4.14, "spin": "both", "filling": 0.0, "share_on_the_near_atoms": 0.72, "largest_shares": {"W271": 0.38, "O248": 0.11}}], "included_correction_for_periodic_images_eV": 0.15, "near_atoms_angstrom": {"W271": [0.91, -0.25, -0.37], "F272": [-0.91, 0.25, 0.37], "O81": [1.62, 0.4, 1.16], "O265": [-0.46, -0.83, -1.9], "O248": [0.9, -1.93, 0.13], "O68": [1.75, -1.09], "O91": [2.22, -1.61], "In37": [-1.24, 2.55, -0.72], "In21": [-2.64, -0.65, -1.16], "Zn41": [0.85, -0.65, 2.84], "Zn54": [-0.32, -2.79, -1.22], "O203": [-2.3, 1.23, -1.94], "O237": [-2.03, -2.56, -0.39], "O218": [-0.27, 3.08, 1.5], "Zn52": [1.68, 1.39, -2.76], "O102": [0.05, 1.1, 3.49], "Zn53": [1.27, 2.41, 2.55], "In39": [-1.79, 2.12], "O90": [-0.54, -1.94, 3.22], "O261": [-2.83, 2.49, 0.66], "O72": [-2.65, 0.38, 3.14], "O263": [4.19, -0.05], "Ga10": [3.85, 1.33], "O129": [2.99, 3.02, 1.46], "Ga2": [-2.13, 3.86], "O241": [-3.41, -2.13, 2.66], "O132": [4.35, -0.48, 2.06], "O74": [3.15, 0.9, 3.91], "Ga7": [-0.37, 1.26, 5.37], "O119": [0.59, -0.38, 5.65], "O117": [-1.03, 3.11, 4.98], "O104": [-5.35, 1.74, 2.31], "O84": [-2.88, -1.22, 5.52], "O83": [1.24, 2.06, 6.12], "O225": [-1.6, 1.28, 6.77], "Ga14": [-4.41, -0.38, 6.03]}}], "higher_forms_with_the_passivant": {"charge +2": {"HSE06": [{"eV_higher": 0.04, "net_spin_moment_mu_B": 0, "new_bonds_angstrom": {"Ga2–O84": 1.82, "Ga3–O132": 1.94, "Ga6–O258": 2.22, "Ga7–O83": 1.96, "Ga7–O117": 2.02, "Ga8–O130": 2.19, "Ga10–O74": 2.02, "Ga20–O80": 1.89, "In21–F272": 2.26, "In24–O110": 2.17, "In24–O224": 2.08, "In37–O218": 2.24, "In37–F272": 2.36, "In38–O72": 2.07, "In39–F272": 2.4, "Zn41–O102": 1.98, "Zn42–O195": 2.06, "Zn49–O88": 2.13, "Zn53–O102": 2.08, "Zn54–O87": 2.15, "O68–W271": 2.19, "O81–W271": 1.94, "O248–W271": 1.76, "O263–W271": 2.23, "O265–W271": 1.77}, "broken_bonds_angstrom": {"Ga2–O102": 3.25, "Ga3–O74": 2.45, "Ga7–O84": 3.57, "Ga20–O265": 3.8, "In21–O265": 2.79, "In22–O65": 3.32, "In24–O91": 3.25, "In35–O91": 3.39, "In37–O100": 3.08, "In38–O224": 3.14, "Zn41–O103": 2.77, "Zn41–O132": 3.94, "Zn41–O248": 3.61, "Zn49–O80": 2.55, "Zn50–O195": 2.65, "Zn54–O248": 3.18, "Zn59–O84": 3.04, "O80–Al148": 2.47}}], "r²SCAN": [{"eV_higher": 0.17, "net_spin_moment_mu_B": 0, "new_bonds_angstrom": {"Ga2–O84": 1.82, "Ga3–O132": 1.94, "Ga6–O258": 2.17, "Ga7–O83": 1.97, "Ga7–O117": 2.02, "Ga8–O130": 2.17, "Ga10–O74": 2.01, "Ga20–O80": 1.89, "In21–F272": 2.26, "In24–O110": 2.18, "In24–O224": 2.09, "In37–O218": 2.24, "In37–F272": 2.4, "In38–O72": 2.08, "In39–F272": 2.37, "Zn41–O102": 1.98, "Zn42–O195": 2.07, "Zn49–O88": 2.15, "Zn53–O102": 2.07, "Zn54–O87": 2.14, "O68–W271": 2.18, "O81–W271": 1.94, "O91–W271": 1.88, "O248–W271": 1.77, "O263–W271": 2.27, "O265–W271": 1.78}, "broken_bonds_angstrom": {"Ga2–O102": 3.27, "Ga3–O74": 2.44, "Ga7–O84": 3.54, "Ga20–O265": 3.74, "In21–O265": 2.73, "In22–O65": 3.3, "In24–O91": 3.26, "In35–O91": 3.37, "In37–O100": 3.03, "In38–O224": 3.14, "Zn41–O103": 2.72, "Zn41–O132": 3.92, "Zn41–O248": 3.6, "Zn49–O80": 2.54, "Zn50–O195": 2.58, "Zn54–O248": 3.16, "Zn59–O84": 3.12, "Zn60–O263": 2.5, "O80–Al148": 2.49}}, {"eV_higher": 0.43, "net_spin_moment_mu_B": 0, "new_bonds_angstrom": {"Ga2–O84": 1.81, "Ga3–O132": 1.96, "Ga6–O258": 2.14, "Ga7–O83": 1.96, "Ga7–O117": 2.05, "Ga8–O130": 2.18, "Ga10–O74": 2.04, "In24–O110": 2.17, "In24–O224": 2.07, "In37–O218": 2.49, "In38–O72": 2.07, "Zn41–O102": 2.03, "Zn42–O195": 2.06, "Zn53–O102": 2.1, "O68–W271": 2.05, "O81–W271": 1.98, "O91–W271": 1.86, "O248–W271": 1.76, "O263–W271": 1.96, "W271–F272": 2.04}, "broken_bonds_angstrom": {"Ga2–O102": 3.22, "Ga3–O74": 2.35, "Ga7–O84": 3.4, "In22–O65": 2.77, "In24–O91": 3.36, "In24–O248": 3.46, "In29–O263": 3.28, "In35–O91": 3.8, "In37–O100": 2.56, "In38–O224": 3.13, "Zn41–O103": 2.42, "Zn41–O132": 3.76, "Zn41–O248": 3.06, "Zn59–O84": 3.22, "Zn60–O263": 2.76}}, {"eV_higher": 0.69, "net_spin_moment_mu_B": 0, "new_bonds_angstrom": {"In24–O110": 2.37, "In29–O203": 2.43, "In36–O64": 2.29, "In37–O64": 2.26, "In39–O117": 2.21, "Zn41–O74": 2.27, "Zn60–O126": 2.15, "Zn60–F272": 2.04, "O68–W271": 1.85, "O72–W271": 1.81, "O81–W271": 1.82, "O248–W271": 1.76, "W271–F272": 2.12}, "broken_bonds_angstrom": {"Ga10–O81": 3.21, "In22–O64": 3.32, "In24–O248": 3.47, "In39–O72": 3.18, "Zn41–O248": 2.75, "Zn60–O68": 3.34, "Zn60–O129": 2.58}}, {"eV_higher": 1.08, "net_spin_moment_mu_B": 0, "new_bonds_angstrom": {"In24–O110": 2.39, "In36–O64": 2.4, "In37–O64": 2.13, "In37–F272": 2.09, "In39–O117": 2.27, "O68–W271": 1.86, "O72–W271": 1.89, "O81–W271": 1.78, "O248–W271": 1.81, "O265–W271": 2.54, "W271–F272": 1.98}, "broken_bonds_angstrom": {"Ga10–O81": 3.05, "In22–O64": 3.38, "In24–O248": 3.52, "In37–O68": 4.2, "In38–O132": 2.64, "In39–O72": 3.23}}, {"eV_higher": 1.15, "net_spin_moment_mu_B": 0, "new_bonds_angstrom": {"In24–O110": 2.41, "In37–O64": 2.16, "In37–F272": 2.09, "In39–O117": 2.29, "O68–W271": 1.85, "O72–W271": 1.9, "O81–W271": 1.79, "O265–W271": 2.35, "W271–F272": 1.98}, "broken_bonds_angstrom": {"Ga10–O81": 2.86, "In22–O64": 2.7, "In24–O248": 3.51, "In37–O68": 4.2, "In38–O132": 2.56, "In39–O72": 3.26}}]}}, "charges_tried_and_not_held_with_the_passivant": {"HSE06": {"+1": "an electron lay in the stack's own empty states, wholly or in part"}, "r²SCAN": {"+4": "a hole lay in the stack's own filled states, wholly or in part", "+3": "the charge or a change of bonds went elsewhere in the stack", "+1": "an electron lay in the stack's own empty states, wholly or in part", "0": "an electron lay in the stack's own empty states, wholly or in part"}}, "run_times": ["r²SCAN relaxation in our DFT code, 61 runs (270 to 271 atoms): 71 to 1,078 s each on 16 vCPUs (AMD EPYC, AMD EPYC 9R45, Intel Xeon, Intel Xeon Platinum 8488C).", "search of the defect's forms with the learned potential PET-MAD, 6 runs (270 to 271 atoms): 319 to 718 s each on 16 vCPUs (AMD EPYC, Intel Xeon).", "r²SCAN single point with a search for lower states in our DFT code, 10 runs (270 to 271 atoms): 135 to 789 s each on 16 vCPUs (AMD EPYC, Intel Xeon).", "r²SCAN rough single points on the proposed forms in our DFT code, 16 runs (270 to 271 atoms): 52 to 383 s each on 16 vCPUs (AMD EPYC, Intel Xeon, Intel Xeon 6975P-C).", "relaxations with a learned potential, and not DFT, 10 runs (270 to 271 atoms): 8 to 19 s each on one shared H100.", "HSE06 relaxation in our DFT code, 5 runs (270 to 271 atoms): 19 to 40 s each on one H200.", "HSE06 single point with a search for lower states in our DFT code, 5 runs (270 to 271 atoms): 34 to 41 s each on one H200.", "HISS single point with a search for lower states in our DFT code (270 atoms): 56 s on one H200.", "HISS single point with a search for lower states in our DFT code, 2 runs (270 to 271 atoms): 59 to 63 s each on one H100.", "TASK single point with a search for lower states in our DFT code, 2 runs (270 atoms): 129 to 246 s each on 16 vCPUs (AMD EPYC, Intel Xeon).", "HSE06 relaxation in our DFT code, 3 runs (271 atoms): 363 to 524 s each on 16 vCPUs (AMD EPYC).", "HSE06 relaxation in our DFT code (271 atoms): 1,214 s on 32 vCPUs (AMD EPYC).", "HSE06 single point with a search for lower states in our DFT code (271 atoms): 39 s on one H100.", "r²SCAN relaxation in our DFT code (270 atoms): 13 s on one H100.", "HSE06 relaxation in our DFT code, 3 runs (271 atoms): 21 to 40 s each on one H100."]}